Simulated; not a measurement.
{"formula": "Cu2Nb8O21", "space_group": "C2/m", "property": "band gap under pressure", "method": {"name": "r²SCAN, from cells of slightly less and more volume with the shape and atoms relaxed, at 0 K", "program": "dft", "known_error": "In our tests of r²SCAN on nine mostly stiff crystals without moments, the gap's dE/d ln V was on average 1.0 eV from the measured one and its dE/dP 7 meV per GPa, though a soft crystal's error per GPa can be many times that."}, "notes": ["The remaining notes are on the crystal's structure and ground state.", "r²SCAN binds monovalent Cu in oxides too weakly against divalent Cu and the metal, by about 0.1 eV for each Cu atom in our test against measurement. So it makes Cu₂O unstable against CuO and Cu, though the real one is stable.", "r²SCAN puts Cu's and Ag's filled d levels too high, so such a compound's gap is typically 0.8 to 1.5 eV too narrow, and can close."], "structure": {"cell": {"a": 10.574, "b": 6.433, "c": 10.192, "beta": 100.25}, "sites": [["Cu", "4g", 0, 0.2497, 0], ["Nb", "4i", 0.0015, 0, 0.6857], ["Nb", "4i", 0.2445, 0, 0.9353], ["Nb", "4i", 0.3008, 0, 0.2725], ["Nb", "4i", 0.3797, 0, 0.666], ["O", "2c", 0, 0, 0.5], ["O", "4i", 0.0508, 0, 0.8899], ["O", "4i", 0.2028, 0, 0.7248], ["O", "4i", 0.3368, 0, 0.4898], ["O", "4i", 0.4119, 0, 0.8909], ["O", "8j", 0.0461, 0.3144, 0.688], ["O", "8j", 0.1579, 0.1838, 0.3129], ["O", "8j", 0.2297, 0.3197, 0.8927]], "relaxed_in": "r²SCAN", "starting_structure": "a measured one from the Crystallography Open Database"}, "values": {"gap_slope_with_pressure_meV_per_GPa": 6.8, "gap_slope_with_log_volume_eV": -1.54, "least_direct_gap_slope_with_log_volume_eV": -1.4, "hydrostatic_bulk_modulus_GPa": 225}, "ground_state": {"method": "r²SCAN", "program": "dft", "energy_above_hull_meV_per_atom": 12, "band_gap_eV": 1.04, "magnetic_order": "none"}, "notes_on_the_results": {"notes": ["With 2% less and more volume (steps of 0.02 in ln V), and the shape and atoms relaxed, the pressure changes by +4.73 and −4.25 GPa, which is a bulk modulus of 225 GPa. Each 1% of volume changes a by 0.34%, b by 0.29% and c by 0.36%, and the angles too.", "The r²SCAN gap changes by +33 meV when squeezed and by −29 meV when stretched, so dE/d ln V is −1.54 eV and dE/dP is 6.8 meV per GPa.", "The least direct gap changes by +31 meV when squeezed and by −25 meV when stretched, so its dE/d ln V is −1.40 eV and its dE/dP is 6.2 meV per GPa."]}, "run_times": {"this_property": ["r²SCAN relaxation in a fixed cell, 9 runs (31 atoms, 108 k-points): from 27 s (3 steps) to 3.2 min (7 steps) on 16 vCPUs, summing to 14 min.", "r²SCAN single point with band energies, 3 runs (31 atoms, 30 k-points): from 21 s to 23 s (both of those: bands at 43 k-points) on 16 vCPUs (Intel Xeon), summing to 65 s.", "Together these used 4.1 vCPU-hours."]}}